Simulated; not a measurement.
{"formula": "Ni3Zn2Si", "space_group": "Cmmm", "property": "plasma frequency and Fermi velocity", "method": {"name": "r²SCAN", "program": "The DFT code and BoltzTraP2 26.3.1", "known_error": "In our tests on 28 metals, its plasma frequencies missed the measured ones by 13% in the median and were mostly too high, most of all in the magnets Fe and FeSn, at 1.7 and 2.6 times the measured."}, "notes": ["BoltzTraP2 interpolated the bands from 4796 irreducible k-points. The sums over the Fermi surface are at 300 K, without spin–orbit coupling. The plasma frequency is Drude's, unscreened. All electrons are taken to have one mean free path λ, which isn't calculated. Correlations that make electrons heavier are left out."], "structure": {"cell": {"a": 3.906, "b": 11.752, "c": 5.935}, "sites": [["Ni", "4k", 0, 0, 0.2605], ["Ni", "8n", 0, 0.3259, 0.2763], ["Zn", "2b", 0.5, 0, 0], ["Zn", "2c", 0.5, 0, 0.5], ["Zn", "4i", 0, 0.1665, 0], ["Si", "4j", 0, 0.1604, 0.5]], "relaxed_in": "r²SCAN", "starting_structure": "a calculated one from the Alexandria database"}, "values": {"plasma_frequency_eV": 5.83, "rms_fermi_velocity_1e5_m_per_s": 5.67, "resistivity_times_mean_free_path_1e-16_ohm_m2": 8.57, "lowest_plasma_frequency_eV": 5.45, "highest_plasma_frequency_eV": 6.24, "resistivity_times_mean_free_path_along_best_axis_1e-16_ohm_m2": 8.05, "resistivity_times_mean_free_path_along_worst_axis_1e-16_ohm_m2": 9.46}, "ground_state": {"method": "r²SCAN", "program": "dft", "energy_above_hull_meV_per_atom": 18, "magnetic_order": "none"}, "notes_on_the_results": {"notes": ["The plasma frequency is 6.24 eV along c, 5.78 along a and 5.45 along b, with a root mean square of 5.83. On their own k-mesh, these sums have 0.46 states per eV and atom at the Fermi level.", "The resistivity times λ is 8.05 × 10⁻¹⁶ Ω m² along a, 8.32 along c and 9.46 along b, with a harmonic mean of 8.57."]}, "run_times": {"this_property": ["r²SCAN single point with band energies, 14 runs (12 atoms, 320 k-points): from 10 s (bands at 102 k-points) to 29 s (bands at 959 k-points) on 16 vCPUs (AMD EPYC), summing to 4.8 min.", "BoltzTraP2, band interpolation and Boltzmann transport, 4 runs (12 atoms, 8 bands): from 10 s (102 irreducible k-points) to 25 s (1,672 irreducible k-points) on 4 vCPUs (AMD EPYC), summing to 59 s.", "BoltzTraP2, band interpolation and Boltzmann transport (12 atoms, 8 bands, 4,796 irreducible k-points): 2.5 min on 32 vCPUs (AMD EPYC).", "Together these used 2.7 vCPU-hours."]}}